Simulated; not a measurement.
{"series": "Guests put into the same voids of amorphous W₆₄B₂₀N₁₆, in which only the guest changes", "guest": "Al", "host": "amorphous W₆₄B₂₀N₁₆", "what": "One extra Al atom, put in turn into each cell's roomiest void and the roomiest that lies 4.5 Å or more from that, and the lowest way that was found out of the place in which it comes to rest. That can be the site of a host atom, which it has pushed away. These are single hops, often uphill or with neighbours moving too, and not a path across the film.", "method": "Plane-wave PAW DFT in our DFT code, in neutral cells at the host's own lattice, with a Gaussian smearing of 0.1 eV and no vibrational terms. r²SCAN relaxed the atoms to about 0.025 eV/Å, and ran climbing-image elastic bands to 0.06, at the one k-point (¼, ¼, ¼) and without the program's default test that a top has only one unstable direction. Its energies are single points with a search for lower electronic states, on a shifted 2×2×2 mesh, with a smooth cutoff centred on 510 eV, and are extrapolated to no smearing. PBEsol and RPBE have the same structures, scaled to the host's volume in that functional, with no relaxation or search of their own, so a very low barrier can come out negative. They start from r²SCAN's state, or for a foreign guest from V to Ni afresh, with a moment on it.", "search": "The learned potential PET-MAD-S 1.6 let the guest fall, up to six times, to any lower state that it found within 2 Å or behind a barrier under 0.3 eV. It then pulled it in up to 16 directions until it rested in a well 2 Å or more away, and relaxed up to six of those paths. r²SCAN ran up to four of the lowest. From r²SCAN's start, another learned potential then made bands to up to 32 points around the guest, and r²SCAN ran up to three of the lowest. Where r²SCAN met a lower start, both searches proposed again from there, for up to six rounds in all. r²SCAN's lowest band from the last start that moves the guest 1.8 Å or more is given, with any that ends in a well preferred.", "definitions": "The solution energy is the cell's with the guest, less the host's and that of an atom of the guest's element. Where the host relaxed to a lower state once the guest was taken out, that state is the reference (host_settled_by_eV). The barrier is the path's top over its start, and the top over the element is the sum of those two. Any settling of the glass along the path counts in its top and end. Where the guest's resting place includes the chief moves of a still lower state, which the same cell reached once a guest was taken out in another run, that one is the reference (host_settled_in_another_run_by_eV). An element's reference is its crystal, relaxed in each functional: face-centred cubic Al. A rate is (kT/h) exp(−barrier/kT), with that prefactor assumed, for a guest that is already at the start. It ignores the hop back, and so is no rate of diffusion. Neighbours lie within 0.45 Å of the sum of the two covalent radii. Charges and volumes are Bader's, and are null where the program warned of unstable basins at or beside the guest, and for Be, whose charges proved erratic. Moments are Hirshfeld's, and in a host that is otherwise no magnet a small one on the cell alone may be an artefact. atoms_near lists those within 3.6 Å of the guest, by their x, y and z from it in Å. band is at the one k-point, and gives each image's distance of the guest from its start in Å, and its energy in eV. Of the other bands, an unfinished one was usually stopped as too high, so its top is no saddle, and one to no well ends under 0.05 eV below its top. band's_warnings are the program's own codes. estimated_change_at_a_relaxed_volume_eV comes from the pressures and the bulk modulus, and isn't included in any value.", "lab_check": "This missed its check. It rests on three loose measurements of Cu's activation energy, with a mark of 25% on average. The last probably includes the energy of solution, and our mean top over the element is 58% under it. We found no value that we could use for amorphous Ta–N, Ta–Si–N, Ti–Si–N, W–N or a carbide. In 32 scored cases in metallic glasses the same barrier was on average 53% off, and too low in all. So these single hops' barriers and rates shouldn't be taken for those of long-range diffusion. No solution energy was checked.", "known_errors": "Sites differ, so in nitrides and carbides a case's mean solution energy has a standard error of about 0.24 eV (34% of its typical size), and its mean barrier one of 0.23 eV (18%). In other hosts those are 0.16 eV (26%) and 0.18 eV (16%). A missed path leaves a barrier too high, and a missed site leaves a solution energy too high and usually its barrier too low. A settling of the glass that no run exposed counts as binding, and leaves a solution energy too low. The later rounds of the search lowered the first round's top by over 0.1 eV in 161 of 791 voids. In 5% of hops the motion across the top is chiefly the host's, so the barrier of the guest's own step may differ. In 15 cases, a search twice as hard from another seed moved 90 solution energies by a mean of 0.24 eV (31% of their mean size): 22 down and 14 up by over 0.1 eV, and at worst by 2.0. It moved 88 barriers by a mean of 0.29 eV (22% of their mean size): 22 down and 24 up by over 0.1 eV, and at worst by 2.5. It moved those 15 cases' mean barriers by a mean of 0.16 eV (12% of their mean size). Going from the one k-point to the mesh moved 1309 barriers of voids and vacancies by a mean of 0.05 eV (5% of their mean size), and a 3×3×3 mesh then moved 16 voids' barriers by a mean of 0.02 eV (1% of their mean size). VASP's r²SCAN, on the same structures, differed from 23 barriers by a mean of 0.005 eV (0.5% of their mean size). The test of a top's order left 13 voids' barriers unchanged, 12 of them in metallic glasses. Three more, in trial cells of nitrides, gave no comparison, as the repeat found a lower start. No larger cell was tried.", "the_host": {"cells": "3 periodic cells with no surface, chosen from four or five for a low energy and no strong Bragg peak, though so small a cell can be partly ordered or demixed. Learned potentials quenched them from the melt (NEP89, under 1 GPa, at about 10 and 200 K/ps; PET-MAD-S 1.6 at about 400 K/ps), with springs to keep hot anions from pairing. The learned PET-MAD-S 1.6 annealed each briefly and kept whichever of 630 or more local disturbances, swaps of unlike atoms among them, lowered it, and r²SCAN relaxed it to about zero stress. Such a glass can still settle further, and a deposited film can be more porous, less pure or crystalline.", "atoms_in_a_cell": {"B": 22, "N": 18, "W": 70}, "in_r²SCAN_without_spin": {"density_g_cm3": 16.06, "one_cell's_rough_bulk_modulus_GPa": 290, "states_at_the_Fermi_level_per_eV_and_atom": 0.43, "mean_Bader_charges_e": {"B": -0.95, "N": -1.54, "W": 0.7}}}, "over_the_voids": {"solution_energy_eV": {"count": 6, "mean": {"PBEsol": 0.38, "RPBE": 0.55}, "r²SCAN's_range": [-0.05], "r²SCAN's_standard_error": 0.18, "methods'_agreement_beyond_0.05_eV": {"on_each_member's_sign": {"agree": 4, "disagree": 0, "too_close_to_tell": 2}, "on_each_pair's_order": {"agree": 15, "disagree": 0}}}, "barrier_eV": {"count": 6, "mean": {"r²SCAN": 1.42, "PBEsol": 1.34, "RPBE": 1.25}, "r²SCAN's_range": [0.85, 2.2], "r²SCAN's_standard_error": 0.19, "methods'_agreement_beyond_0.05_eV": {"on_each_member's_sign": {"agree": 6, "disagree": 0}, "on_each_pair's_order": {"agree": 11, "disagree": 2, "too_close_to_tell": 2}}}, "top_over_the_element_eV": {"count": 6, "mean": {"r²SCAN": 1.82, "PBEsol": 1.72, "RPBE": 1.8}, "r²SCAN's_standard_error": 0.15, "methods'_agreement_beyond_0.05_eV": {"on_each_member's_sign": {"agree": 6, "disagree": 0}, "on_each_pair's_order": {"agree": 13, "disagree": 0, "too_close_to_tell": 2}}}}, "voids": [{"cell": 1, "barrier_eV": {"PBEsol": 1.58, "RPBE": 1.39}, "end_over_start_eV": {"PBEsol": -0.23, "RPBE": -0.32}, "log10_of_the_hop's_rate_per_s": {"100 °C": {"r²SCAN": -7.8, "PBEsol": -8.4, "RPBE": -5.9, "spread": 2.5}, "400 °C": {"r²SCAN": 1.7, "PBEsol": 1.3, "RPBE": 2.7, "spread": 1.4}}, "in_r²SCAN": {"start's_distance_from_the_void_Å": 0.1, "at_the_start": {"neighbours": {"N": {"count": 2, "shortest_Å": 1.9, "mean_Å": 1.94}, "W": {"count": 8, "shortest_Å": 2.54, "mean_Å": 2.72}}, "charge_e": null, "moment_μB": 0.0}, "host_atoms_displaced_over_1_Å_at_the_start": {}, "rise_in_the_cell's_pressure_on_insertion_GPa": 2.29, "estimated_change_at_a_relaxed_volume_eV": {"solution_energy": -0.08, "barrier": -0.14}, "at_the_top": {"neighbours": {"N": {"count": 2, "shortest_Å": 1.97, "mean_Å": 2.0}, "W": {"count": 7, "shortest_Å": 2.37, "mean_Å": 2.77}}, "charge_e": 2.08, "volume_Å³": 5.5, "moment_μB": 0.0}, "moving_most_across_the_top": "the guest", "at_the_end": {"neighbours": {"B": {"count": 1, "shortest_Å": 2.41, "mean_Å": 2.41}, "N": {"count": 2, "shortest_Å": 1.98, "mean_Å": 2.11}, "W": {"count": 8, "shortest_Å": 2.49, "mean_Å": 2.71}}, "charge_e": 2.05, "volume_Å³": 5.0, "moment_μB": 0.0}, "jump_Å": 3.42, "neighbours_left_behind": 6, "other_atoms_that_moved_over_1_Å": ["N 1.2"], "band": [[0.0, 0.0], [0.1, 0.33], [0.1, 0.51], [0.1, 0.16], [0.1, 0.16], [0.1, 0.18], [0.8, 0.83], [1.6], [2.4, 1.05], [3.1, -0.1], [3.4, -0.43]], "other_bands'_tops_eV": ["1.72 (unfinished)", "2.03 (unfinished)", "3.14 (unfinished)", "3.16 (unfinished)"], "moved_with_spin": false, "rise_in_the_cell's_pressure_from_start_to_top_GPa": 1.53}}, {"cell": 1, "solution_energy_eV": {"r²SCAN": 0.65, "PBEsol": 0.6, "RPBE": 0.83}, "barrier_eV": {"r²SCAN": 0.85, "PBEsol": 0.89, "RPBE": 0.79}, "top_over_the_element_eV": {"RPBE": 1.61}, "end_over_start_eV": {"r²SCAN": -0.87, "PBEsol": -0.97, "RPBE": -0.92}, "log10_of_the_hop's_rate_per_s": {"100 °C": {"r²SCAN": 1.5, "PBEsol": 0.8, "RPBE": 2.2, "spread": 1.4}, "400 °C": {"r²SCAN": 6.8, "PBEsol": 6.4, "RPBE": 7.2, "spread": 0.8}}, "in_r²SCAN": {"start's_distance_from_the_void_Å": 0.5, "at_the_start": {"neighbours": {"B": {"count": 1, "shortest_Å": 2.05, "mean_Å": 2.05}, "N": {"count": 3, "shortest_Å": 1.85, "mean_Å": 1.96}, "W": {"count": 8, "shortest_Å": 2.55, "mean_Å": 2.76}}, "charge_e": 2.4, "volume_Å³": 3.5, "moment_μB": 0.0}, "host_atoms_displaced_over_1_Å_at_the_start": {}, "rise_in_the_cell's_pressure_on_insertion_GPa": 1.9, "estimated_change_at_a_relaxed_volume_eV": {"solution_energy": -0.06, "barrier": -0.03}, "at_the_top": {"neighbours": {"N": {"count": 3, "shortest_Å": 1.82, "mean_Å": 1.95}, "W": {"count": 4, "shortest_Å": 2.42, "mean_Å": 2.51}}, "charge_e": 2.27, "volume_Å³": 4.2, "moment_μB": 0.0}, "moving_most_across_the_top": "the guest", "at_the_end": {"neighbours": {"B": {"count": 1, "shortest_Å": 2.34, "mean_Å": 2.34}, "N": {"count": 2, "shortest_Å": 1.94, "mean_Å": 1.94}, "W": {"count": 8, "shortest_Å": 2.49, "mean_Å": 2.7}}, "charge_e": 2.26, "volume_Å³": 4.0, "moment_μB": 0.0}, "jump_Å": 2.39, "neighbours_left_behind": 7, "other_atoms_that_moved_over_1_Å": [], "band": [[0.0, 0.0], [0.1, 0.0], [0.4, 0.35], [1.1, 0.86], [1.6, 0.43], [2.1, -0.54], [2.4, -0.84]], "other_bands'_tops_eV": ["0.86", "0.96", "2.44 (unfinished)", "2.45 (unfinished)", "2.59 (unfinished)"], "moved_with_spin": false, "rise_in_the_cell's_pressure_from_start_to_top_GPa": 0.46}}, {"cell": 2, "solution_energy_eV": {"r²SCAN": -0.05, "PBEsol": 0.06, "RPBE": 0.12}, "end_over_start_eV": {"PBEsol": 0.92, "RPBE": 0.95}, "log10_of_the_hop's_rate_per_s": {"100 °C": {"r²SCAN": -7.2, "PBEsol": -2.7, "RPBE": -3.7, "spread": 4.5}, "400 °C": {"r²SCAN": 2.0, "PBEsol": 4.5, "RPBE": 3.9, "spread": 2.5}}, "host_settled_by_eV": {"r²SCAN": 0.15}, "in_r²SCAN": {"start's_distance_from_the_void_Å": 1.4, "at_the_start": {"neighbours": {"B": {"count": 1, "shortest_Å": 2.25, "mean_Å": 2.25}, "N": {"count": 2, "shortest_Å": 1.85, "mean_Å": 1.87}, "W": {"count": 9, "shortest_Å": 2.46, "mean_Å": 2.81}}, "charge_e": 2.18, "volume_Å³": 4.3, "moment_μB": 0.0}, "host_atoms_displaced_over_1_Å_at_the_start": {}, "rise_in_the_cell's_pressure_on_insertion_GPa": 2.81, "estimated_change_at_a_relaxed_volume_eV": {"solution_energy": -0.1, "barrier": 0.04}, "at_the_top": {"neighbours": {"B": {"count": 1, "shortest_Å": 2.0, "mean_Å": 2.0}, "N": {"count": 2, "shortest_Å": 2.17, "mean_Å": 2.19}, "W": {"count": 7, "shortest_Å": 2.42, "mean_Å": 2.78}}, "charge_e": 1.98, "volume_Å³": 5.6, "moment_μB": 0.0}, "moving_most_across_the_top": "the guest", "at_the_end": {"neighbours": {"B": {"count": 1, "shortest_Å": 2.14, "mean_Å": 2.14}, "N": {"count": 1, "shortest_Å": 1.88, "mean_Å": 1.88}, "W": {"count": 7, "shortest_Å": 2.45, "mean_Å": 2.65}}, "charge_e": 1.91, "volume_Å³": 5.5, "moment_μB": 0.0}, "jump_Å": 3.21, "neighbours_left_behind": 9, "other_atoms_that_moved_over_1_Å": [], "band": [[0.0, 0.0], [0.3, 0.36], [1.1, 0.92], [1.6, 0.58], [1.8, 0.28], [2.2, 0.93], [2.7, 1.43], [3.0, 1.21], [3.2, 1.06]], "other_bands'_tops_eV": ["1.43", "1.43 (unfinished)", "2.04 (unfinished)", "2.48 (unfinished)", "2.75 (unfinished)"], "moved_with_spin": false, "rise_in_the_cell's_pressure_from_start_to_top_GPa": -0.6}}, {"cell": 2, "took_the_site_of_a_host_atom": "B", "doubts": ["Some of these results are doubtful; see the notes after them."], "log10_of_the_hop's_rate_per_s": {"100 °C": {"r²SCAN": -2.5, "PBEsol": -4.2, "RPBE": -1.5, "spread": 2.7}, "400 °C": {"r²SCAN": 4.6, "PBEsol": 3.7, "RPBE": 5.1, "spread": 1.4}}, "host_settled_in_another_run_by_eV": {"r²SCAN": 0.15}, "in_r²SCAN": {"start's_distance_from_the_void_Å": 1.2, "at_the_start": {"neighbours": {"N": {"count": 1, "shortest_Å": 2.08, "mean_Å": 2.08}, "W": {"count": 9, "shortest_Å": 2.51, "mean_Å": 2.76}}, "charge_e": 2.0, "volume_Å³": 5.1, "moment_μB": 0.0}, "host_atoms_displaced_over_1_Å_at_the_start": {"B": 1}, "rise_in_the_cell's_pressure_on_insertion_GPa": 2.44, "estimated_change_at_a_relaxed_volume_eV": {"solution_energy": -0.07, "barrier": -0.09}, "at_the_top": {"neighbours": {"B": {"count": 1, "shortest_Å": 2.4, "mean_Å": 2.4}, "W": {"count": 9, "shortest_Å": 2.51, "mean_Å": 2.78}}, "charge_e": 1.73, "volume_Å³": 6.8, "moment_μB": 0.0}, "moving_most_across_the_top": "N, 4.5 Å from the guest", "at_the_end": {"neighbours": {"B": {"count": 1, "shortest_Å": 2.26, "mean_Å": 2.26}, "W": {"count": 8, "shortest_Å": 2.57, "mean_Å": 2.77}}, "charge_e": 1.84, "volume_Å³": 6.4, "moment_μB": 0.0}, "jump_Å": 2.13, "neighbours_left_behind": 6, "other_atoms_that_moved_over_1_Å": ["W 2.3", "W 1.0"], "band": [[0.0, 0.0], [0.1, 0.4], [0.1, 0.61], [0.1, 0.41], [0.3, 0.39], [0.7, 1.11], [0.8, 1.27], [0.8], [1.0, 1.1], [1.9, 0.83], [2.1, 0.69]], "other_bands'_tops_eV": ["2.21", "2.21", "2.21", "2.62", "3.46 (unfinished)"], "moved_with_spin": false, "rise_in_the_cell's_pressure_from_start_to_top_GPa": 1.14}, "notes_on_the_results": {"doubts": ["The motion across the top is chiefly that of other atoms, so the barrier of the hopping atom's own step may differ."]}}, {"cell": 3, "solution_energy_eV": {"r²SCAN": 0.02, "PBEsol": 0.14, "RPBE": 0.34}, "barrier_eV": {"r²SCAN": 2.2, "PBEsol": 1.91, "RPBE": 1.79}, "top_over_the_element_eV": {"r²SCAN": 2.22, "PBEsol": 2.05, "RPBE": 2.13}, "end_over_start_eV": {"r²SCAN": 0.92, "PBEsol": 0.85, "RPBE": 0.68}, "log10_of_the_hop's_rate_per_s": {"100 °C": {"r²SCAN": -16.8, "PBEsol": -13.0, "RPBE": -11.3, "spread": 5.5}, "400 °C": {"r²SCAN": -3.3, "PBEsol": -1.2, "RPBE": -0.2, "spread": 3.1}}, "in_r²SCAN": {"start's_distance_from_the_void_Å": 0.2, "at_the_start": {"neighbours": {"B": {"count": 1, "shortest_Å": 2.13, "mean_Å": 2.13}, "N": {"count": 4, "shortest_Å": 1.91, "mean_Å": 1.98}, "W": {"count": 10, "shortest_Å": 2.78, "mean_Å": 2.98}}, "charge_e": 2.48, "volume_Å³": 3.5, "moment_μB": 0.0, "atoms_near": "N -1.59 -0.28 -1.02; N 0.31 -1.93 0.18; N 1.90 0.15 -0.62; N 0.00 1.85 -0.83; B -1.10 0.24 1.81; W 0.47 -1.40 2.36; W 1.85 2.08 0.27; W -1.60 -2.32 -0.66; W 1.80 -1.69 -1.54; W -1.27 2.57 0.95; W -1.51 1.45 -2.20; W -3.07 0.34 0.27; W 2.80 -0.50 1.24; W 1.48 1.39 -2.34; W 0.79 1.45 2.63; B -2.51 0.96 2.34"}, "host_atoms_displaced_over_1_Å_at_the_start": {}, "rise_in_the_cell's_pressure_on_insertion_GPa": 1.44, "estimated_change_at_a_relaxed_volume_eV": {"solution_energy": -0.03, "barrier": -0.08}, "at_the_top": {"neighbours": {"B": {"count": 1, "shortest_Å": 2.35, "mean_Å": 2.35}, "N": {"count": 2, "shortest_Å": 1.96, "mean_Å": 1.98}, "W": {"count": 8, "shortest_Å": 2.45, "mean_Å": 2.89}}, "charge_e": 2.15, "volume_Å³": 5.3, "moment_μB": 0.0}, "moving_most_across_the_top": "the guest", "at_the_end": {"neighbours": {"B": {"count": 1, "shortest_Å": 2.29, "mean_Å": 2.29}, "N": {"count": 1, "shortest_Å": 1.91, "mean_Å": 1.91}, "W": {"count": 9, "shortest_Å": 2.42, "mean_Å": 2.67}}, "charge_e": 2.05, "volume_Å³": 4.4, "moment_μB": 0.0}, "jump_Å": 4.6, "neighbours_left_behind": 13, "other_atoms_that_moved_over_1_Å": ["W 1.2"], "band": [[0.0, 0.0], [0.1, 0.11], [0.1, 0.0], [0.3, 0.75], [1.6, 2.02], [2.4, 2.21], [3.5, 1.91], [3.7, 1.95], [4.4], [4.5, 1.28], [4.6, 0.98]], "other_bands'_tops_eV": ["2.38", "2.38 (unfinished)", "2.58 (unfinished)", "2.67 (unfinished)"], "moved_with_spin": false, "rise_in_the_cell's_pressure_from_start_to_top_GPa": 1.27}}, {"cell": 3, "solution_energy_eV": {"PBEsol": 0.21}, "barrier_eV": {"r²SCAN": 1.32, "PBEsol": 1.24, "RPBE": 1.25}, "top_over_the_element_eV": {"r²SCAN": 1.58, "PBEsol": 1.45, "RPBE": 1.68}, "end_over_start_eV": {"r²SCAN": 0.98, "PBEsol": 0.98, "RPBE": 0.93}, "log10_of_the_hop's_rate_per_s": {"100 °C": {"r²SCAN": -4.9, "PBEsol": -3.9, "RPBE": -4.0, "spread": 1.0}, "400 °C": {"r²SCAN": 3.3, "PBEsol": 3.9, "RPBE": 3.8, "spread": 0.6}}, "in_r²SCAN": {"start's_distance_from_the_void_Å": 0.3, "at_the_start": {"neighbours": {"B": {"count": 2, "shortest_Å": 2.19, "mean_Å": 2.3}, "N": {"count": 3, "shortest_Å": 1.85, "mean_Å": 1.95}, "W": {"count": 8, "shortest_Å": 2.58, "mean_Å": 2.76}}, "charge_e": null, "moment_μB": 0.0}, "host_atoms_displaced_over_1_Å_at_the_start": {}, "rise_in_the_cell's_pressure_on_insertion_GPa": 1.79, "estimated_change_at_a_relaxed_volume_eV": {"solution_energy": -0.05, "barrier": -0.01}, "at_the_top": {"neighbours": {"N": {"count": 3, "shortest_Å": 1.79, "mean_Å": 1.92}, "W": {"count": 8, "shortest_Å": 2.34, "mean_Å": 2.83}}, "charge_e": 2.33, "volume_Å³": 3.9, "moment_μB": 0.0}, "moving_most_across_the_top": "the guest", "at_the_end": {"neighbours": {"B": {"count": 1, "shortest_Å": 2.21, "mean_Å": 2.21}, "N": {"count": 3, "shortest_Å": 1.8, "mean_Å": 2.0}, "W": {"count": 8, "shortest_Å": 2.42, "mean_Å": 2.84}}, "charge_e": 2.36, "volume_Å³": 3.8, "moment_μB": 0.0}, "jump_Å": 1.94, "neighbours_left_behind": 7, "other_atoms_that_moved_over_1_Å": [], "band": [[0.0, 0.0], [0.1, 0.16], [1.1], [1.7, 1.04], [1.9, 1.15], [2.0, 1.32], [2.0, 1.3], [1.9, 1.28], [1.9, 1.15]], "band's_warnings": ["neb_end_point"], "other_bands'_tops_eV": ["1.93 (unfinished)", "2.22 (unfinished)", "2.67 (unfinished)", "3.07 (unfinished)"], "moved_with_spin": false, "rise_in_the_cell's_pressure_from_start_to_top_GPa": 0.14}}], "run_times": ["a search for paths on the learned potential PET-MAD-S 1.6 (111 atoms): 3,256 s on 16 vCPUs (AMD EPYC).", "r²SCAN relaxations and elastic bands in our DFT code, for a guest in a void, 6 runs (111 atoms): 969 to 1,452 s each on 16 vCPUs (AMD EPYC).", "searches for saddles and their ends with a learned potential, and not DFT, 8 runs (111 atoms): 44 to 168 s each on one shared H100.", "r²SCAN relaxations and elastic bands in our DFT code, for a guest in a void, 11 runs (111 atoms): 50 to 111 s each on one H200.", "searches for lower electronic states, and single points in r²SCAN, PBEsol and RPBE, in our DFT code, 11 runs (110 to 111 atoms): 28 to 101 s each on one H200.", "a search for paths on the learned potential PET-MAD-S 1.6, 3 runs (111 atoms): 2,195 to 2,750 s each on 4 vCPUs (AMD EPYC).", "r²SCAN relaxation of an element's crystal in our DFT code (1 atoms): 6 s on 8 vCPUs (AMD EPYC).", "PBEsol relaxation of an element's crystal in our DFT code (1 atoms): 5 s on 8 vCPUs (AMD EPYC).", "RPBE relaxation of an element's crystal in our DFT code (1 atoms): 6 s on 8 vCPUs (AMD EPYC)."]}